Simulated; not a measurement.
{"formula": "Ba3CeTiS6", "space_group": "R-3c", "property": "magnetic ground state among collinear orders", "method": {"name": "r²SCAN+rVV10", "program": "dft", "known_error": "On compounds of Ce, Yb and the actinides in our tests, it told rightly whether a magnet has a net moment or is an antiferromagnet in 29 of 41, and gave moments to 30 of 43 that have no magnetic order. Its competing phases and elements may have used any of our builds. Put on one zero, their energies agreed within 0.13 meV per atom in nine of ten, but about one magnetic run in fifty ended in another state."}, "notes": ["The moments are spins alone, and a site's is that within a sphere whose radius is about 0.4 of its atom's shortest bond.", "r²SCAN leaves the 4f electron of trivalent Ce at the Fermi level, which can make an insulator a metal. A partly filled 4f shell has several states in r²SCAN, and a calculation can end in one that is up to 0.1 eV per atom above the lowest.", "Beside the open 4f shell of trivalent Ce, Eu or Yb, the gap in r²SCAN+rVV10 usually opens at the 4f levels, and was 4 to 8 times too narrow in our tests on five oxides.", "The moment on Ce is the spin alone, without the orbital moment, which opposes the spin and is usually larger."], "caution": "Some of these results are doubtful; see the notes after them.", "values": {"magnetic_order": "ferrimagnetic", "kind_of_order_is_decided_in_this_method": false, "net_moment_μB_per_formula_unit": 1.0, "magnetisation_T": 0.04, "site_moments_μB": {"Ce": 0.97, "Ti": [0.67, -0.67]}, "list_of_orders": [{"order": "the ground state's order (spins opposed in all of the Ti–Ti pairs at 6.90 Å, all at 7.33 Å and none of the Ce–Ce pairs at 6.90 Å)", "energy_meV_per_magnetic_atom": -30}, {"order": "spins opposed in all of the Ti–Ti pairs at 6.90 Å, 1/3 at 7.33 Å and none of the Ce–Ce pairs at 6.90 Å", "energy_meV_per_magnetic_atom": -29}, {"order": "spins opposed in all of the Ti–Ti pairs at 6.90 Å, all at 7.33 Å and all of the Ce–Ce pairs at 6.90 Å", "energy_meV_per_magnetic_atom": -29}, {"order": "parallel spins", "energy_meV_per_magnetic_atom": 0}, {"order": "Ce opposed to Ti", "energy_meV_per_magnetic_atom": 22}]}, "structure": {"cell": {"a": 12.064, "c": 13.791}, "sites": [["Ba", "18e", 0.3735, 0, 0.25], ["Ce", "6a", 0, 0, 0.25], ["Ti", "6b", 0, 0, 0], ["S", "36f", 0.0249, 0.1805, 0.3919]], "relaxed_in": "r²SCAN+rVV10", "starting_structure": "a guess, made by putting other elements into another crystal's structure, and relaxing or resizing it with learned potentials"}, "ground_state": {"method": "r²SCAN+rVV10", "program": "dft", "energy_above_hull_meV_per_atom": 0}, "notes_on_the_results": {"notes": ["By their coarse meshes of k-points, the list's energies can be several meV off.", "The magnetic order is undecided, since the lowest states are too close to rank with confidence. One of them has opposed spins and no net moment, and the values are for another. Ti spins are opposed in all of the Ti–Ti pairs at 6.90 Å and in all at 7.33 Å.", "This is the lowest state found from 14 collinear starts. The list's distances and energies, per Ce or Ti atom, are from rougher runs with fewer k-points, on the structure relaxed from parallel spins. With the two compared states relaxed and with the full k-points, this state lies 29 meV per Ce or Ti atom below parallel spins. The list leaves out further states, from −29 up."]}}